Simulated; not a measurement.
{"formula": "Sc2SiSe", "space_group": "Cmcm", "property": "relaxed structure and formation energy", "method": {"name": "r²SCAN", "program": "dft", "known_error": "On compounds other than oxides and halides in our tests, it missed measured formation enthalpies by 0.06 eV per atom and volumes by 1.6% on average. Its competing phases and elements may have used any of our builds. Put on one zero, their energies agreed within 0.13 meV per atom in nine of ten, but about one magnetic run in fifty ended in another state."}, "notes": ["A learned potential took the relaxation's first steps, and DFT finished it. No distortion of lower symmetry was looked for, except any that an order of spins or orbitals brings, so the crystal may be unstable against one.", "The hull is built from a list of measured and predicted phases of these elements, in the same method. Most of those were relaxed by a learned potential and then loosely by DFT, which in a few left the potential's cell as it was.", "In our tests the cohesive energies of 22 transition metals missed by 0.4 eV per atom on average, and a compound carries its elements' errors in proportion.", "The states at the Fermi level are averaged over about 0.1 eV.", "A label such as Sc1 counts that element's sites, in the structure's order.", "The formation energy is relative to hcp Sc (ferromagnetic in r²SCAN, unlike the real metal; the moments lower that metal by about 40 meV per Sc atom), diamond Si and trigonal Se.", "Our list of phases has no other structure of this formula, so none was compared."], "values": {"formation_energy_eV_per_atom": -1.372, "energy_above_hull_meV_per_atom": 4, "cohesive_energy_eV_per_atom": 5.18, "band_gap_eV": 0.0, "states_at_fermi_level_per_eV_per_atom": 0.45, "unenhanced_sommerfeld_coefficient_mJ_per_K2_per_mol_of_atoms": 1.05, "density_g_per_cm3": 4.26, "volume_Å3_per_atom": 19.17, "magnetic_order": "none", "dimensions_of_bonding": 3, "is_polar": false, "nearest_neighbours_Å": {"Si–Si": 2.52, "Sc–Se": 2.7, "Sc–Si": 2.72}, "neighbours": {"Sc1": "1 Se at 2.70 Å, 6 Si (4 at 2.75 and 2 at 2.91 Å) and 6 Sc (2 at 3.26 and 4 at 3.50 Å)", "Sc2": "1 Si at 2.72 Å, 5 Se (4 at 2.74 and 1 at 2.92 Å) and 4 Sc at 3.50 Å", "Si": "2 Si at 2.52 Å and 7 Sc (1 at 2.72, 4 at 2.75 and 2 at 2.91 Å)", "Se": "6 Sc (1 at 2.70, 4 at 2.74 and 1 at 2.92 Å) [SeSc₆ octahedron, angles 80 to 100°]"}, "lowest_mixture_of_other_formulas": [{"formula": "Sc3SiSe2", "space_group": "C2/c", "share_of_atoms": 0.75, "formation_energy_eV_per_atom": -1.545, "structure_is_from": "Alexandria"}, {"formula": "ScSi", "space_group": "Cmcm", "share_of_atoms": 0.25, "formation_energy_eV_per_atom": -0.87, "structure_is_from": "the Materials Project"}], "energy_above_that_mixture_meV_per_atom": 4}, "structure": {"cell": {"a": 3.881, "b": 21.044, "c": 3.757}, "sites": [["Sc", "4c", 0, 0.0634, 0.25], ["Sc", "4c", 0, 0.3306, 0.25], ["Si", "4c", 0, 0.46, 0.25], ["Se", "4c", 0, 0.1918, 0.25]], "relaxed_in": "r²SCAN", "before_relaxation": {"source": "a calculated one from the Alexandria database", "space_group": "Cmcm", "cell": {"a": 3.887, "b": 21.119, "c": 3.754}, "sites": [["Sc", "4c", 0, 0.0635, 0.25], ["Sc", "4c", 0, 0.3309, 0.25], ["Si", "4c", 0, 0.4601, 0.25], ["Se", "4c", 0, 0.1923, 0.25]]}}, "notes_on_the_results": {"notes": ["Through its 1 Se, Sc1 shares corners with 5 Sc (Sc–Se–Sc 80 to 180°). Through its 5 Se, Sc2 shares edges with 8 Sc, and corners with 9 Sc (Sc–Se–Sc 80 to 180°). That count leaves out Si.", "The relaxed crystal is itself among the listed phases, one from Alexandria.", "No lower state came from starting with parallel spins."]}, "run_times": {"relaxation_and_ground_state": ["The learned potential PET-MAD, first guess at the structure, which DFT may not use (8 atoms): 12 s on 4 vCPUs (AMD EPYC).", "r²SCAN single point, 5 runs (8 atoms): from 8 s (200 k-points, light settings) to 22 s (640 k-points) on 4 vCPUs, summing to 75 s.", "r²SCAN relaxation (8 atoms, 240 k-points, 5 steps): 21 s on 4 vCPUs (Intel Xeon 6975P-C).", "r²SCAN single point with band energies (8 atoms, 280 k-points, bands at 280 k-points): 17 s on 4 vCPUs (Intel Xeon 6975P-C).", "Together these used 8.3 vCPU-minutes."]}}